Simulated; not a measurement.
{"formula": "MnCoNiSn", "space_group": "F-43m", "property": "magnetocrystalline anisotropy and orbital moments", "method": {"name": "r²SCAN with spin–orbit coupling, by second variation with a local stand-in for r²SCAN's exchange–correlation kernel in the spins' response", "program": "dft", "known_error": "We haven't tested its orbital moments against measurements."}, "notes": ["Orbital moments are means over a site's atoms, within atomic spheres, in second variation, and positive where parallel to the atom's spin.", "The finest k-mesh has 729 points, with 44 empty bands and a smearing of 0.1 eV.", "The remaining notes are on the crystal's structure and ground state.", "r²SCAN can give a metal moments that are too large, or that the real one lacks, and can choose the wrong order."], "values": {"anisotropy_constant_MJ_per_m3": null, "spin_magnetisation_T": 1.26, "orbital_moments_μB": {"spins along a": {"Mn": 0.013, "Co": 0.052, "Ni": 0.033}}}, "measured": ["Measured: saturation moment per atom 1.2 μB (5 K, magnetisation isotherm to 50 kOe)."], "structure": {"cell": {"a": 6.037}, "sites": [["Mn", "4a", 0, 0, 0], ["Co", "4c", 0.25, 0.25, 0.25], ["Ni", "4d", 0.75, 0.75, 0.75], ["Sn", "4b", 0.5, 0.5, 0.5]], "relaxed_in": "r²SCAN", "starting_structure": "a calculated one from the Materials Project"}, "ground_state": {"method": "r²SCAN", "program": "dft", "energy_above_hull_meV_per_atom": 0, "magnetic_order": "ferromagnetic"}, "notes_on_the_results": {"notes": ["Spin–orbit coupling is added to the collinear state by second variation. In r²SCAN the spin moments within atomic spheres are Mn 3.79, Co 1.59, Ni 0.65 μB.", "The crystal and its order are cubic, so to second order in the coupling no direction is favoured. The fourth-order constant that is left isn't calculated. In a metal it is usually some hundredths of a MJ/m³, but can be much more where an atom has a large orbital moment."]}, "run_times": {"this_property": ["r²SCAN single point with force-theorem magnetic anisotropy (4 atoms, 9×9×9 k-mesh, spin-polarised): 33 s on 4 vCPUs (AMD EPYC)."]}}